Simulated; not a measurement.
{"formula": "SrBi2Ta2O9", "space_group": "Cmc2_1", "property": "orbital make-up of the electronic states", "method": {"name": "r²SCAN, with Löwdin's projections of the states", "program": "our DFT code", "known_error": "In our tests on 61 crystals, our DFT code and VASP agreed within 0.05 eV on a centre and 1 point on a share nine times in ten, but another choice of orbitals often changes a share by 10 to 60% of itself, and typically moves a centre by 0.1 eV, or by 0.3 for an early metal's d and 0.7 for a metal's p."}, "notes": ["Our DFT code projects the states on free atoms' orbitals, made orthogonal by Löwdin's method, and our own script averages over energy, so counts and shares are approximate.", "A shell's centre is the mean energy of the middle 80% of its filled states, over all its element's atoms, and its marks are the means around their 10% and 90% points. Its count includes its share of the bonds, so a formally empty shell has one too.", "What a shell has below the lowest energy that is counted, as in the 2s bands of N, O and F, is left out, so its count can be short.", "Energies are from the valence-band top, and states are counted down to −12 eV, or −17 for Bi 6s. A shell may have gaps between its marks, so its centre is a mean and needn't be a level. Weight in a distant band can pull a mark far out, and the centre too.", "The shares of the highest filled and the lowest empty state are means over any states that are degenerate with them. Those within 0.3 eV can differ, since a flatter band nearby can outweigh that state.", "The rest of the states lies in shells that aren't named, such as most elements' outer s, or in no orbital, as between the atoms. Most metals' empty p shells aren't projected on, so their neighbours' counts and shares take in part of that weight.", "The empty d shell of Sr is projected on for the shares, and not for the counts.", "The d shell of Sr is wide enough to take in part of the neighbours' states, so its weight in the filled states can be too high.", "These states are calculated without spin–orbit coupling, which would split Bi 6p and Ta 5d."], "values": {"filled_shells": {"Bi 6s": {"electrons_per_atom": 1.8, "centre_eV": -7.83, "lower_mark_eV": -9.5, "upper_mark_eV": -0.7}, "Bi 6p": {"electrons_per_atom": 1.3, "centre_eV": -3.1, "lower_mark_eV": -4.7, "upper_mark_eV": -0.8}, "Ta 5d": {"electrons_per_atom": 2.3, "centre_eV": -3.73, "lower_mark_eV": -5.2, "upper_mark_eV": -1.9}, "O 2p": {"electrons_per_atom": 5.0, "centre_eV": -2.26, "lower_mark_eV": -4.7, "upper_mark_eV": -0.5}}, "shares_within_0.3_eV_of_the_valence_band_top_percent": {"O 2p": 83, "Bi 6s": 9, "Bi 6p": 5, "Ta 5d": 1, "Sr 4d": 1, "the rest": 2}, "shares_within_0.3_eV_of_the_conduction_band_bottom_percent": {"Ta 5d": 91, "O 2p": 6, "Sr 4d": 2, "Bi 6p": 1, "the rest": 1}, "shares_of_the_highest_filled_state_percent": {"O 2p": 85, "Bi 6s": 8, "Bi 6p": 4, "Ta 5d": 1, "the rest": 1}, "shares_of_the_lowest_empty_state_percent": {"Ta 5d": 91, "O 2p": 4, "Sr 4d": 3, "Bi 6p": 1, "the rest": 1}}, "structure": {"cell": {"a": 25.135, "b": 5.552, "c": 5.558}, "sites": [["Sr", "4a", 0, 0.2479, 0], ["Bi", "8b", 0.1999, 0.2819, 0.0868], ["Ta", "8b", 0.0833, 0.2521, 0.497], ["O", "4a", 0, 0.2068, 0.4828], ["O", "8b", 0.0675, 0.491, 0.7453], ["O", "8b", 0.0836, 0.0133, 0.2252], ["O", "8b", 0.1567, 0.3169, 0.4772], ["O", "8b", 0.2502, 0.0203, 0.2955]], "relaxed_in": "r²SCAN", "starting_structure": "a measured one from the Crystallography Open Database"}, "ground_state": {"method": "r²SCAN", "program": "our DFT code", "energy_above_hull_meV_per_atom": 0, "magnetic_order": "none"}, "notes_on_the_results": {"notes": ["The remaining notes are on the crystal's structure and ground state.", "Without spin–orbit coupling, a wide gap in r²SCAN of an oxide of Bi is typically within about 10% of the measured edge of absorption."]}, "run_times": {"this_property": ["Our DFT code, r²SCAN single point with density of states, 2 runs (28 atoms, 5×5×5 k-mesh, 10×10×10 k-mesh for the density of states): 2.0 to 3.6 min each on 16 vCPUs.", "Of these, the runs added for the analysis of the shells used 32 vCPU-minutes.", "Of these, the runs added for the analysis of the band edges used 57 vCPU-minutes."]}}